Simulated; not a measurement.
{"formula": "KFeCl3", "space_group": "Pnma", "property": "a calculation that gave no result", "of": {"calculation": "magnetocrystalline anisotropy", "settings": {"functional": "r2SCAN", "self-consistent": false}}, "method": {"name": "magnetocrystalline anisotropy, for the crystal as relaxed in r²SCAN+U (U = 2.5 eV on Fe)", "program": "dft"}, "notes": ["The remaining notes are on the crystal's structure and ground state.", "In our tests on five chlorides and bromides, the gap in r²SCAN with a U was up to 1.5 eV too narrow.", "r²SCAN+U can choose the wrong magnetic order, or give one to a crystal that really has none."], "caution": "The crystal's structure or ground state is in some doubt; see the notes after the results.", "structure": {"cell": {"a": 8.776, "b": 3.859, "c": 14.117}, "sites": [["K", "4c", 0.06, 0.25, 0.1732], ["Fe", "4c", 0.3363, 0.25, 0.9483], ["Cl", "4c", 0.2262, 0.25, 0.7954], ["Cl", "4c", 0.3237, 0.25, 0.5071], ["Cl", "4c", 0.478, 0.25, 0.099]], "relaxed_in": "r²SCAN+U (U = 2.5 eV on Fe)", "starting_structure": "a measured one from the Crystallography Open Database"}, "ground_state": {"method": "r²SCAN+U", "program": "dft", "energy_above_hull_meV_per_atom": 0, "magnetic_order": "antiferromagnetic", "kind_of_order_is_decided_in_this_method": false}, "notes_on_the_results": {"notes": ["The anisotropy is not settled, since the spins' response to spin–orbit coupling comes out unstable. An unstable response may be the method's fault, or the calculated collinear order may be no minimum.", "The remaining notes are on the crystal's structure and ground state.", "An atom of Fe has a shortest bond of 2.36 Å, against 2.49 in the starting structure.", "The magnetic order is undecided, since the lowest states are too close to rank with confidence."]}, "run_times": {"this_calculation": ["r²SCAN single point with force-theorem magnetic anisotropy, stopped by an error, 3 runs (20 atoms, 24 k-points, spin-polarised): 47 s to 2.0 min each on 16 vCPUs (AMD EPYC), summing to 3.9 min."]}}